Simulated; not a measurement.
{"material": "amorphous SiO₂/largely crystalline HfO₂ with an oxide layer of 75% Ra and 25% Y", "family": "dipole layers between amorphous silica and largely crystalline hafnia", "design": {"dopant": "Ra", "codopant": "Y", "share": 25}, "added_cations_1e14_per_cm2": {"Ra": 5.44, "Y": 1.81}, "method": "Learned potentials made this structure. NEP89 quenched the two films, and PET-MAD relaxed them, and then, with every mass set to 25 u, melted the middle of the stack at 5000 K, held it at 3200 K for 4.5 ps, cooled it to 1400 K in 9 ps and then to 100 K, and relaxed it. r²SCAN at 500 eV (PAW, Γ point, dipole correction) then relaxed it for up to 12 steps, towards 0.12 eV/Å. Atoms tagged 0 stayed where the potentials put them, and those tagged 2 moved as one body. The undoped stacks' and crystalline oxides' values were calculated beforehand in the DFT code, with the same PAW files. A threshold shift is the vacuum step of a blank, which is the same stack with a layer of HfO₂, less this stack's.", "check_against_measurements": "This method missed its check: for six elements, differences between mean shifts were 0.32 V off, where 0.25 was allowed and predicting no change gives 0.44. That supports a large change's direction, and not its size. The other quantities are unchecked. No measured shift was compared for Ra. Measured with Y alone, in other stacks: −0.14 V for 0.1 nm of its oxide, and −0.22 V for 0.7 nm (Zheng et al., IEEE Transactions on Electron Devices, 2022).", "limits": "There is no silicon channel, gate metal or fixed charge, and the layer was put at the interface by hand. The potentials have no explicit long-range electrostatics. PET-MAD's energies favour large dipoles more than r²SCAN's do, so it probably exaggerates differences between layers. The slab's free faces can set its gap. The melt's height is fixed by an assumed volume for each oxide, which the added thickness mostly repeats.", "note": "This is one small glass. Its step scatters from glass to glass by 0.6 to 1.2 V, depending on the layer, so only the mean of many is a prediction. A state's shares are as the DFT code divides it among the atoms, and another division would give other shares.", "zero_of_the_shifts": "The blank only adds HfO₂ to HfO₂, which should shift nothing, yet its vacuum step lies 0.26 ± 0.05 V from that of the stack with no layer, for an unknown cause. So the zero of these shifts is unsure by about that much, and those from the blank were mostly more negative than the measured ones.", "threshold_shift_of_all_cells_V": {"mean": -0.952, "standard_error": 0.089, "cells": 128, "mean_from_the_stack_with_no_layer": -0.687}, "r2SCAN": {"vacuum_step_hafnia_less_silica_eV": 0.541, "slab_gap_eV": 3.613, "highest_filled_state_shares": {"O": 0.95, "Si": 0.0, "Hf": 0.05, "Ra": 0.0, "Y": 0.0}, "lowest_empty_state_shares": {"O": 0.67, "Si": 0.28, "Hf": 0.01, "Ra": 0.03, "Y": 0.0}, "threshold_shift_V": -2.091, "largest_force_left_eV_per_angstrom": 0.091, "dopants": {"Ra": {"effective_coordination_number": 5.73, "oxygen_bond_angstrom": 2.828, "share_of_its_oxygens_on_Si": 0.27, "share_of_its_oxygens_on_Hf": 0.76}, "Y": {"effective_coordination_number": 5.32, "oxygen_bond_angstrom": 2.277, "share_of_its_oxygens_on_Si": 0.3, "share_of_its_oxygens_on_Hf": 0.6}}, "Si_O_Si_bridges": 44, "oxygens_on_one_Si": 8, "O_O_bonds": 0}, "structure_from_the_learned_potentials": {"cell_angstrom": [10.5, 10.5, 30.0], "elements": "O O Si O O O O O O O Si O O O Si Si O O Si Si O O Si Si O O Si O Si Si O Si Si Si Si Si O Si Si O Si O Si O O O O O Si O O O O O O Si O O O O O O O Si O O Si O O O O O Hf O O Hf O O O O O Hf Hf Hf O Hf O O O O Hf O O O Hf O O Hf Hf O O O O O O O Hf O O O Hf Hf Hf O O O O O O O O Hf O O O Hf Hf Hf O Hf O Hf O O Hf O O O O Hf Hf Hf O O O O Ra O Y O Ra Y Ra O O Ra O Ra O O Ra", "tags": "01011101001011010000100101111100011100000000010100001111011111011111100021121221221111222221221111221121121221112112212122112112122221121122122111111111111111111", "positions_angstrom": [[8.918, 8.432, 8.365], [3.182, 0.274, 12.196], [9.775, 1.052, 7.131], [8.142, 10.255, 9.957], [7.967, 0.212, 13.336], [6.074, 0.37, 11.257], [4.837, 8.443, 7.963], [3.176, 6.0, 12.013], [6.283, 1.078, 8.579], [0.777, 1.049, 6.544], [8.657, 0.871, 14.709], [5.702, 6.305, 5.535], [1.921, 8.561, 12.037], [6.472, 8.696, 12.674], [7.134, 6.383, 6.407], [2.317, 9.881, 11.178], [3.78, 4.45, 5.28], [2.109, 9.531, 5.419], [1.842, 8.138, 6.26], [5.511, 2.351, 7.933], [5.386, 0.538, 13.671], [2.535, 3.349, 7.233], [4.111, 5.93, 5.93], [8.75, 3.357, 10.382], [6.579, 3.515, 7.71], [10.465, 4.393, 15.63], [0.441, 1.402, 9.932], [6.141, 3.82, 13.142], [1.748, 6.943, 11.939], [8.175, 8.674, 9.74], [4.159, 5.885, 7.554], [8.142, 3.76, 7.432], [2.794, 3.078, 8.802], [7.27, 4.796, 12.62], [3.106, 5.816, 10.342], [3.737, 0.167, 13.73], [8.94, 2.442, 6.832], [2.239, 0.499, 6.117], [9.228, 8.556, 6.774], [8.087, 7.658, 6.005], [5.133, 6.892, 8.398], [8.111, 5.044, 6.407], [3.501, 2.99, 5.969], [4.367, 2.756, 9.002], [4.866, 2.257, 6.459], [1.83, 1.953, 9.363], [2.849, 6.98, 5.612], [10.186, 2.62, 10.726], [3.508, 9.333, 8.292], [3.264, 0.193, 7.398], [6.653, 6.576, 7.949], [2.259, 8.384, 7.829], [6.612, 8.124, 9.997], [4.506, 6.491, 9.861], [8.437, 4.388, 11.557], [6.505, 10.36, 12.729], [0.204, 7.961, 6.317], [2.665, 4.373, 9.788], [5.089, 0.864, 16.569], [7.85, 0.297, 16.006], [8.616, 7.936, 11.182], [0.897, 0.144, 10.849], [8.663, 4.085, 8.943], [6.982, 0.864, 10.023], [3.254, 9.631, 9.87], [6.697, 3.626, 16.206], [6.994, 7.647, 11.524], [6.575, 6.184, 11.99], [1.326, 8.788, 16.366], [9.102, 10.183, 6.522], [2.8, 1.732, 5.186], [9.939, 0.973, 8.751], [10.343, 8.096, 24.387], [5.175, 0.174, 21.169], [6.53, 6.039, 18.828], [6.842, 2.848, 24.389], [1.44, 5.392, 21.093], [1.595, 4.141, 24.761], [3.342, 1.373, 23.0], [4.569, 9.627, 18.636], [10.341, 9.348, 22.803], [3.342, 2.847, 24.387], [8.496, 4.3, 15.498], [0.106, 10.184, 16.88], [0.085, 2.352, 20.61], [8.265, 7.12, 18.02], [8.593, 1.702, 24.814], [3.342, 6.624, 23.002], [6.844, 6.623, 23.001], [8.591, 9.391, 24.761], [8.593, 5.511, 23.289], [8.565, 0.081, 21.201], [10.343, 6.625, 22.998], [1.591, 1.7, 24.812], [3.613, 9.527, 20.515], [8.606, 5.561, 21.209], [5.485, 8.02, 20.603], [10.15, 4.415, 20.264], [3.343, 8.097, 24.388], [5.092, 1.701, 24.813], [3.33, 2.714, 19.927], [3.621, 4.258, 15.071], [10.342, 1.374, 23.001], [2.938, 7.859, 19.693], [10.111, 0.84, 18.519], [5.093, 6.951, 24.813], [6.473, 10.254, 17.355], [6.842, 9.346, 22.805], [10.342, 4.098, 22.807], [8.419, 3.393, 19.516], [8.922, 1.531, 19.853], [6.817, 6.373, 20.764], [6.844, 8.096, 24.388], [6.506, 8.26, 17.477], [1.144, 3.815, 18.893], [5.088, 4.142, 24.762], [8.589, 4.143, 24.763], [3.86, 7.54, 16.824], [6.843, 1.374, 23.002], [5.083, 5.309, 21.154], [8.595, 6.95, 24.814], [5.092, 0.26, 23.288], [9.81, 6.008, 18.898], [3.806, 5.426, 18.796], [3.342, 4.097, 22.803], [3.218, 4.596, 20.518], [6.834, 9.616, 20.668], [1.591, 0.261, 23.286], [7.145, 0.513, 19.079], [5.092, 5.511, 23.289], [5.092, 9.391, 24.762], [8.591, 0.262, 23.288], [6.842, 4.096, 22.805], [1.874, 0.708, 17.566], [4.679, 7.337, 18.571], [1.59, 9.392, 24.759], [1.963, 0.143, 20.592], [7.98, 8.003, 20.07], [3.342, 9.346, 22.804], [10.342, 2.847, 24.389], [1.603, 1.825, 19.283], [1.592, 5.511, 23.289], [1.591, 6.951, 24.814], [9.404, 8.712, 17.582], [3.687, 9.245, 14.45], [10.129, 0.192, 14.954], [1.374, 3.42, 13.708], [0.781, 6.388, 13.049], [5.095, 2.728, 14.899], [8.346, 6.193, 16.308], [5.831, 3.287, 18.598], [3.299, 9.771, 16.617], [4.724, 6.533, 14.521], [7.59, 2.263, 10.462], [1.702, 6.682, 10.299], [9.583, 7.765, 14.325], [8.155, 5.382, 13.848], [1.523, 5.793, 17.174], [8.751, 2.45, 14.55], [3.14, 1.394, 14.563], [0.26, 8.157, 20.45]]}, "structure_after_r2SCAN": {"cell_angstrom": [10.5, 10.5, 30.0], "elements": "O O Si O O O O O O O Si O O O Si Si O O Si Si O O Si Si O O Si O Si Si O Si Si Si Si Si O Si Si O Si O Si O O O O O Si O O O O O O Si O O O O O O O Si O O Si O O O O O Hf O O Hf O O O O O Hf Hf Hf O Hf O O O O Hf O O O Hf O O Hf Hf O O O O O O O Hf O O O Hf Hf Hf O O O O O O O O Hf O O O Hf Hf Hf O Hf O Hf O O Hf O O O O Hf Hf Hf O O O O Ra O Y O Ra Y Ra O O Ra O Ra O O Ra", "tags": "01011101001011010000100101111100011100000000010100001111011111011111100021121221221111222221221111221121121221112112212122112112122221121122122111111111111111111", "positions_angstrom": [[8.918, 8.432, 8.365], [3.184, 0.394, 12.128], [9.775, 1.052, 7.131], [8.149, 10.314, 9.95], [7.89, 0.463, 13.342], [6.032, 0.42, 11.244], [4.837, 8.443, 7.963], [3.106, 6.03, 11.998], [6.283, 1.078, 8.579], [0.777, 1.049, 6.544], [8.428, 1.298, 14.712], [5.702, 6.305, 5.535], [1.98, 8.61, 12.001], [6.496, 8.827, 12.699], [7.134, 6.383, 6.407], [2.332, 9.947, 11.168], [3.78, 4.45, 5.28], [2.109, 9.531, 5.419], [1.842, 8.138, 6.26], [5.511, 2.351, 7.933], [5.319, 0.638, 13.684], [2.535, 3.349, 7.233], [4.111, 5.93, 5.93], [8.704, 3.414, 10.423], [6.579, 3.515, 7.71], [10.214, 4.689, 15.853], [0.408, 1.436, 9.951], [6.061, 4.042, 13.17], [1.711, 7.006, 11.9], [8.176, 8.731, 9.743], [4.159, 5.885, 7.554], [8.142, 3.76, 7.432], [2.794, 3.078, 8.802], [7.211, 4.985, 12.636], [3.072, 5.846, 10.338], [3.648, 0.461, 13.701], [8.94, 2.442, 6.832], [2.239, 0.499, 6.117], [9.228, 8.556, 6.774], [8.087, 7.658, 6.005], [5.133, 6.892, 8.398], [8.111, 5.044, 6.407], [3.501, 2.99, 5.969], [4.367, 2.756, 9.002], [4.866, 2.257, 6.459], [1.795, 1.987, 9.356], [2.849, 6.98, 5.612], [10.133, 2.644, 10.737], [3.508, 9.333, 8.292], [3.264, 0.193, 7.398], [6.653, 6.576, 7.949], [2.259, 8.384, 7.829], [6.6, 8.221, 9.985], [4.481, 6.516, 9.846], [8.342, 4.476, 11.552], [6.455, 10.503, 12.754], [0.204, 7.961, 6.317], [2.666, 4.41, 9.734], [4.778, 1.289, 16.566], [7.529, 0.79, 15.972], [8.604, 8.019, 11.193], [0.882, 0.161, 10.831], [8.663, 4.085, 8.943], [6.969, 0.902, 10.038], [3.256, 9.668, 9.849], [6.529, 4.068, 16.264], [6.97, 7.768, 11.533], [6.488, 6.313, 11.912], [0.986, 9.218, 16.398], [9.102, 10.183, 6.522], [2.8, 1.732, 5.186], [9.939, 0.973, 8.751], [10.006, 8.643, 24.431], [4.832, 0.687, 21.209], [6.213, 6.562, 18.851], [6.506, 3.395, 24.434], [1.104, 5.931, 21.154], [1.259, 4.688, 24.805], [3.006, 1.92, 23.044], [4.299, 10.078, 18.676], [10.004, 9.894, 22.848], [3.006, 3.394, 24.432], [8.299, 4.732, 15.554], [-0.189, 10.662, 16.959], [-0.257, 2.851, 20.652], [7.953, 7.614, 17.994], [8.256, 2.249, 24.858], [3.006, 7.17, 23.046], [6.507, 7.17, 23.045], [8.255, 9.938, 24.806], [8.256, 6.057, 23.333], [8.209, 0.643, 21.238], [10.007, 7.172, 23.042], [1.255, 2.247, 24.856], [3.278, 10.02, 20.567], [8.289, 6.131, 21.261], [5.129, 8.532, 20.691], [9.808, 4.938, 20.299], [3.006, 8.644, 24.433], [4.756, 2.248, 24.857], [3.0, 3.203, 19.983], [3.552, 4.644, 15.185], [10.006, 1.921, 23.045], [2.582, 8.395, 19.686], [9.775, 1.507, 18.439], [4.757, 7.498, 24.858], [6.188, 10.728, 17.358], [6.505, 9.893, 22.849], [10.005, 4.645, 22.851], [8.067, 3.918, 19.611], [8.59, 2.058, 19.849], [6.481, 6.897, 20.794], [6.508, 8.642, 24.432], [6.201, 8.738, 17.406], [0.855, 4.343, 19.008], [4.752, 4.688, 24.806], [8.253, 4.69, 24.808], [3.566, 7.959, 16.875], [6.506, 1.92, 23.046], [4.744, 5.833, 21.196], [8.258, 7.497, 24.858], [4.756, 0.807, 23.333], [9.451, 6.507, 18.921], [3.472, 5.934, 18.875], [3.006, 4.644, 22.848], [2.859, 5.087, 20.57], [6.498, 10.154, 20.7], [1.255, 0.808, 23.33], [6.826, 1.029, 19.08], [4.756, 6.058, 23.333], [4.755, 9.938, 24.806], [8.255, 0.809, 23.333], [6.506, 4.643, 22.85], [1.593, 1.112, 17.657], [4.351, 7.817, 18.635], [1.254, 9.938, 24.804], [1.631, 0.657, 20.659], [7.605, 8.537, 20.076], [3.006, 9.892, 22.848], [10.006, 3.394, 24.434], [1.261, 2.325, 19.345], [1.255, 6.058, 23.333], [1.255, 7.497, 24.858], [9.052, 9.271, 17.695], [3.4, 9.623, 14.528], [9.898, 0.657, 15.033], [1.258, 3.793, 13.978], [0.684, 6.532, 12.986], [4.968, 3.101, 14.942], [8.167, 6.705, 16.263], [5.466, 3.829, 18.639], [2.998, 10.152, 16.675], [4.683, 6.914, 14.688], [7.544, 2.316, 10.46], [1.677, 6.73, 10.255], [9.609, 8.165, 14.302], [8.079, 5.704, 13.8], [1.246, 6.32, 17.265], [8.482, 2.869, 14.489], [3.108, 1.828, 14.32], [-0.15, 8.633, 20.533]]}, "run_times": ["melt and quench of 2 cells with the learned potential PET-MAD, 64 runs (161 atoms): 4,298 to 8,013 s each on 4 vCPUs (AMD EPYC).", "r²SCAN relaxation, 128 runs (161 atoms): 317 to 2,439 s each on 16 vCPUs (AMD EPYC, Intel Xeon).", "HSE06 single point, 4 runs (161 atoms): 705 to 939 s each on 16 vCPUs (AMD EPYC, Intel Xeon)."]}